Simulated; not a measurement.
{"material": "amorphous Mo₅₂W₂₅Ni₁₄Co₉", "nominal_atomic_percent": {"Co": 9.0, "Mo": 52.0, "Ni": 14.0, "W": 25.0}, "how_its_cells_were_made": "The learned potential PET-OMat-S 1.0 cooled 6 melts of about 100 atoms (starting temperature 2300 to 2700 K) at 18 to 61 K/ps, with its pressure corrected to DFT's, to 45% of their starting temperature, and then to 300 K in a few ps. VASP, in r²SCAN at one k-point, with collinear spin from a ferromagnetic start, then relaxed each glass's atoms and volume at 0 K. So fast a quench leaves more disorder than a real glass has, and the composition may really crystallise or unmix.", "cell": "Number 1 of 6. One cell's values scatter about the glass's.", "atoms_in_the_cell": {"Co": 8, "Mo": 51, "Ni": 14, "W": 25}, "structure": {"method": "A learned potential's quench, relaxed in r²SCAN by VASP.", "cubic_cell_side_angstrom": 11.342, "positions_angstrom": {"Co": [[10.9, 10.6, 7.99], [9.03, 5.64, 3.84], [1.33, 5.13, 10.64], [8.55, 9.78, 1.4], [7.2, 1.74, 8.88], [9.0, 0.06, 9.54], [1.4, 6.28, 6.33], [2.22, 5.56, 3.56]], "Mo": [[0.17, 0.85, 9.84], [0.04, 5.36, 1.87], [3.53, 2.54, 0.76], [4.38, 2.47, 8.81], [2.66, 7.84, 4.35], [7.64, 10.72, 7.62], [5.88, 6.56, 10.89], [9.77, 6.52, 6.28], [1.69, 0.54, 0.67], [10.2, 9.6, 10.51], [8.2, 8.06, 3.85], [6.15, 8.15, 8.8], [9.8, 5.03, 11.03], [4.56, 0.68, 7.02], [0.39, 7.49, 10.79], [0.47, 2.96, 0.54], [2.5, 4.44, 8.1], [3.99, 4.57, 10.3], [7.08, 3.48, 3.57], [7.22, 4.35, 10.43], [1.64, 7.47, 1.85], [4.22, 3.63, 3.41], [9.85, 0.69, 0.92], [1.59, 10.05, 3.49], [7.34, 0.59, 0.28], [9.19, 2.4, 10.37], [7.1, 7.9, 6.33], [3.34, 8.05, 6.87], [9.85, 7.58, 1.64], [8.57, 7.25, 10.73], [8.06, 5.54, 1.6], [0.31, 11.09, 5.61], [4.79, 6.01, 8.11], [8.27, 1.1, 3.13], [1.74, 1.78, 7.5], [4.66, 3.31, 6.22], [7.28, 9.62, 10.62], [0.19, 0.91, 2.92], [0.05, 3.43, 9.34], [3.29, 7.03, 11.22], [5.51, 1.36, 4.37], [7.82, 6.16, 8.54], [6.28, 10.51, 2.55], [2.61, 1.27, 5.05], [7.18, 5.16, 6.13], [5.6, 11.09, 9.32], [4.6, 0.03, 0.33], [9.91, 3.27, 2.57], [10.92, 6.01, 8.66], [6.35, 5.91, 3.84], [7.05, 2.03, 6.41]], "Ni": [[5.01, 9.0, 11.23], [5.77, 2.35, 10.86], [7.86, 2.9, 1.17], [9.11, 0.58, 5.49], [3.01, 0.35, 9.54], [5.19, 9.66, 7.0], [6.25, 3.98, 8.19], [2.57, 9.49, 0.27], [1.23, 10.0, 9.8], [2.69, 4.87, 1.27], [2.28, 6.73, 8.92], [0.89, 8.71, 5.8], [5.77, 1.78, 1.92], [2.21, 2.59, 10.02]], "W": [[3.99, 9.16, 2.23], [11.26, 4.09, 6.91], [2.26, 3.9, 5.47], [4.39, 6.51, 2.24], [1.64, 3.08, 2.86], [6.7, 7.9, 1.69], [0.17, 9.69, 1.37], [11.32, 2.26, 5.08], [8.8, 3.82, 8.06], [9.54, 9.33, 5.97], [5.62, 4.27, 1.27], [9.11, 8.57, 8.37], [4.02, 10.41, 4.81], [4.13, 5.84, 5.37], [6.94, 10.56, 5.11], [3.51, 0.7, 2.66], [11.29, 4.93, 4.45], [9.9, 1.55, 7.61], [5.38, 8.29, 4.38], [0.54, 8.3, 8.1], [9.03, 3.48, 5.35], [2.26, 10.51, 7.36], [11.12, 7.66, 3.91], [3.54, 9.05, 9.25], [9.78, 10.22, 3.52]]}}, "density": {"method": "The volume that VASP's r²SCAN gave after the learned potential's quench.", "known_error": "Against 31 measured amorphous metals it was 3% high on average, and its root-mean-square error in a change was 9%.", "g_per_cm3": 12.3}}